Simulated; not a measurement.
{"material": "amorphous Zn₆₈Sn₂₅Al₇ oxide", "nominal_atomic_percent": {"Al": 3.06, "O": 56.24, "Sn": 10.94, "Zn": 29.76}, "how_its_cells_were_made": "The learned potential PET-MAD-S 1.6 cooled 6 melts of about 100 atoms (starting temperature 3100 to 3600 K) at 67 to 230 K/ps, with its pressure corrected to DFT's, to 45% of their starting temperature, and then to 300 K in a few ps. VASP, in r²SCAN+rVV10 without spin, then relaxed each glass's atoms and volume at 0 K. Springs kept the hot anions from pairing. So fast a quench leaves more disorder than a real glass has, and the composition may really crystallise or unmix.", "cell": "Number 3 of 6. One cell's values scatter about the glass's.", "atoms_in_the_cell": {"Al": 4, "O": 58, "Sn": 11, "Zn": 30}, "structure": {"method": "A learned potential's quench, last relaxed in r²SCAN+rVV10 by our DFT code.", "cubic_cell_side_angstrom": 10.816, "positions_angstrom": {"Al": [[10.59, 6.98, 4.43], [4.84, 5.11, 2.64], [9.94, 0.81, 6.73], [8.91, 5.34, 1.56]], "O": [[5.52, 10.36, 9.79], [2.53, 0.31, 5.18], [9.82, 10.21, 7.8], [6.81, 8.15, 10.36], [2.82, 9.04, 2.33], [3.01, 5.53, 7.17], [7.6, 10.56, 5.24], [8.85, 6.7, 8.06], [4.61, 6.57, 1.77], [3.62, 4.95, 10.09], [0.37, 8.58, 3.94], [5.76, 9.36, 1.87], [0.34, 1.53, 10.11], [3.91, 8.02, 9.95], [9.54, 5.78, 3.46], [1.98, 5.95, 1.92], [7.26, 9.18, 7.95], [10.47, 4.4, 1.48], [0.78, 3.4, 4.31], [9.07, 9.43, 10.49], [6.08, 6.06, 5.77], [0.55, 4.15, 9.1], [5.92, 3.85, 7.21], [6.55, 8.11, 4.2], [3.29, 7.88, 4.82], [0.55, 0.43, 2.21], [7.76, 3.94, 1.2], [4.78, 8.76, 7.07], [9.35, 6.0, 10.74], [8.37, 4.94, 5.63], [5.92, 6.21, 8.54], [4.9, 3.57, 1.81], [5.03, 10.51, 4.59], [9.14, 7.71, 5.31], [0.78, 1.39, 6.99], [0.96, 6.07, 5.29], [3.83, 5.12, 4.07], [3.12, 2.62, 8.95], [3.5, 3.07, 5.76], [5.5, 2.6, 9.93], [1.51, 6.92, 9.93], [8.64, 10.01, 2.8], [2.88, 10.56, 8.55], [2.02, 3.02, 1.1], [6.48, 1.02, 2.16], [10.24, 0.5, 4.97], [8.06, 4.07, 8.75], [8.69, 2.02, 6.76], [6.01, 2.54, 4.57], [6.44, 4.89, 3.44], [7.96, 1.36, 9.51], [8.64, 2.52, 3.55], [1.21, 9.78, 10.75], [5.48, 1.06, 7.27], [10.53, 7.88, 1.46], [3.64, 1.03, 0.28], [7.82, 6.82, 2.03], [1.47, 8.59, 7.45]], "Sn": [[3.78, 3.14, 0.14], [7.51, 10.29, 9.62], [7.66, 6.43, 4.25], [5.12, 4.2, 5.37], [2.18, 8.77, 9.32], [0.9, 9.28, 2.07], [7.37, 5.39, 7.37], [6.66, 10.1, 3.47], [4.36, 1.03, 8.97], [5.53, 8.14, 8.79], [6.78, 2.91, 2.64]], "Zn": [[1.9, 10.43, 6.85], [2.23, 7.2, 6.32], [4.29, 1.32, 5.48], [9.5, 9.55, 4.58], [2.94, 7.1, 3.13], [2.15, 4.51, 5.45], [4.51, 4.76, 8.34], [1.33, 4.19, 2.56], [1.97, 5.39, 8.79], [6.13, 7.59, 1.3], [9.73, 4.0, 4.54], [1.69, 0.97, 0.66], [3.3, 9.73, 4.09], [9.71, 0.98, 3.03], [7.73, 1.71, 5.17], [9.07, 8.48, 7.19], [6.1, 10.15, 6.48], [3.26, 6.53, 0.34], [8.76, 8.55, 1.54], [8.53, 7.44, 9.87], [9.71, 5.02, 9.04], [7.35, 3.11, 10.33], [5.07, 7.71, 5.46], [1.26, 2.36, 8.52], [5.04, 0.02, 1.02], [0.45, 6.3, 0.66], [7.13, 2.28, 7.86], [1.17, 1.62, 4.92], [0.21, 3.26, 0.1], [10.46, 10.61, 9.69]]}}, "density": {"method": "The volume that VASP's r²SCAN+rVV10 gave after the learned potential's quench.", "known_error": "It was 4% from the measured density (root mean square) in 45 oxide glasses and dense films.", "g_per_cm3": 5.65}, "thermal_conductivity": {"method": "Calculated by the harmonic theory of Allen and Feldman, in r²SCAN+rVV10 without spin, by our plane-wave PAW DFT code. That relaxed the cell's atoms again at its volume, to 0.003 eV/Å, and found its force constants by perturbation theory, at 500 eV and Γ. They were interpolated to 4×4×4 wavevectors, with the long-ranged forces of the Born charges. A mode's diffusivity sums its couplings to the others by the heat flux, and we gave that sum's delta function a Gaussian's standard deviation of 0.98 meV, which is four spacings of the lower half of the modes. The modes have Bose–Einstein statistics, and the structure is frozen at every temperature. Anharmonicity, the long free paths of sound waves, any electrons' heat and a film's interfaces are left out.", "known_error": "It usually reads low, and it failed its check on films. For about 55 bulk oxide glasses at room temperature, it gave a median 0.8 of the measured value, and 0.65 to 1.1 for eight in ten. About a quarter of those were measured as diffusivities, which we multiplied by our own heat capacities. For 19 oxide and nitride films the median was 0.8 too, but that range was 0.5 to 1.6, and it predicted the changes between one laboratory's films no better than assuming none. In–Zn and In–Ga–Zn oxides read 0.45 to 0.75, and no oxide of Hf or Zr could be checked. Other temperatures are nearly unchecked, and the cold values can be much lower still, as Si₃N₄'s was at 100 K.", "at_300_k_w_per_m_k": 0.757, "along_x_y_and_z_at_300_k_w_per_m_k": [0.744, 0.821, 0.707], "by_temperature_w_per_m_k": {"100 K": 0.43, "150 K": 0.563, "200 K": 0.653, "250 K": 0.715, "300 K": 0.757, "400 K": 0.809, "500 K": 0.837, "600 K": 0.854}}, "dielectric_response": {"method": "Perturbation theory in r²SCAN+rVV10 by our DFT code, on a shifted 2×2×2 mesh, with the ions' part from the harmonic modes at Γ. One soft mode can dominate that part in a cell.", "known_error": "These weren't themselves checked against measurements. In 356 oxide cells both constants were a median 2% above those of a method in VASP, whose static constant erred by about 25% against measured oxides. That one was 1.6 to 1.8 times too high for five of nine films with much La or Zr, and only 0.4 to 0.6 of the four highest measured constants, those of Nb₂O₅, SrTa₂O₆, LaLuO₃ and a bismuth borate.", "electronic_dielectric_constant": 4.0, "static_dielectric_constant": 12.4, "mean_born_charges_e": {"Al": 2.77, "O": -2.02, "Sn": 3.83, "Zn": 2.13}}, "notes_on_the_results": {"remarks": ["1 of the 6 melts showed Bragg peaks at first, and ended amorphous only when cooled again, faster."]}, "run_times": ["r²SCAN+rVV10 relaxation, perturbation theory with a field and Allen–Feldman sums in our DFT code (103 atoms): 673 s on 16 vCPUs (AMD EPYC)."]}